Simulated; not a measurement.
{"formula": "CaZn(CO3)2", "space_group": "R-3", "property": "point defect", "of": {"defect": "interstitial Ca"}, "method": {"name": "DD-RSH-CAM supercell at one k-point, with the atoms held where r²SCAN left them after a search in PBEsol, and corrected for its size", "program": "VASP 6.6.1, with our DFT code for the band gap and the permittivities, and pydefect 0.10.1 for the correction"}, "notes": ["Charges from +2 to −2 were calculated, in a supercell of 80 atoms whose images lie 9.6 Å apart. There, at one mean-value k-point, away from Γ, VASP relaxed eleven defect structures with PBEsol, and then, with r²SCAN, the best at each charge that the defect held. A relaxation stops, often at its first step in the second functional, once it is predicted to gain under 4 meV more in the first or 8 meV in the second, and that gain is counted. One that runs out of steps may have up to 50 meV left. The size correction (after Kumagai and Oba) uses a static permittivity of 8.0 to 9.9 by axis.", "A charge more negative than 0 would be unusual for this defect, and isn't counted.", "Only its likeliest places were calculated, so a lower one may have been missed. Only the nearest neighbours are listed, so longer bonds may be left out.", "In our tests on nine oxides of Zn, Cd or main-group metals, DD-RSH-CAM's gap was always wider than the measured one, by 0.7 eV on average. So this gap may be too wide, and levels may lie nearer one edge or both than is given.", "The remaining notes are on the crystal's structure and ground state.", "The gap in r²SCAN is typically 20 to 30% too narrow, by our tests."], "caution": "Some of these results are doubtful; see the notes after them.", "values": {"host_band_gap_eV": 8.97, "stable_charges": [2, 1, 0], "further_charges_may_be_stable": true, "transition_levels": [{"charges": "+2/+1", "above_valence_band_eV": 5.71, "below_conduction_band_eV": 3.25}, {"charges": "+1/0", "above_valence_band_eV": 6.29, "below_conduction_band_eV": 2.68}]}, "structure": {"cell": {"a": 4.812, "c": 16.017}, "sites": [["Ca", "3a", 0, 0, 0], ["Zn", "3b", 0, 0, 0.5], ["C", "6c", 0, 0, 0.2423], ["O", "18f", 0.0275, 0.2799, 0.2436]], "relaxed_in": "r²SCAN", "starting_structure": "a calculated one from the Materials Project"}, "ground_state": {"method": "r²SCAN", "program": "our DFT code", "energy_above_hull_meV_per_atom": 1, "magnetic_order": "none"}, "notes_on_the_results": {"notes": ["VASP then ran DD-RSH-CAM on five of the defect's structures and on the perfect cell, with the atoms held. Those are the states that were stable in r²SCAN or might become so, and the hybrid hasn't tested any other charge. The valence-band top is the perfect cell's highest level, moved by r²SCAN's step from its k-point to the true top, and the gap of 9.0 eV is DD-RSH-CAM's by our DFT code. DD-RSH-CAM's share of exact exchange falls from 100% at short range to 34% at long range, which is the inverse of the crystal's electronic permittivity, and is half way between at 0.3 Å.", "The study in r²SCAN has these doubts. At a charge of −1, but for the move of the conduction-band bottom to HSE06's, electrons are bound hardly more deeply than in the perfect crystal, if at all, and may lie on the host. So that charge isn't counted. Whether a charge more negative than 0 is stable isn't known, since that turns on an energy that this method can't give. The hybrid ran only on its structures, so a level beside a charge of −1 isn't settled here either.", "As the Fermi level rises through the gap, the defect's charge seems to go from +2 to +1, then 0, then −1, then −2. (+2/+1) lies 5.71 eV above the valence-band top and 3.25 eV below the conduction-band bottom. (+1/0) lies 6.29 eV above the valence-band top and 2.68 eV below the conduction-band bottom. (0/−1) isn't settled, and came out 6.96 eV above the valence-band top and 2.01 eV below the conduction-band bottom. (−1/−2) isn't settled, and came out 7.55 eV above the valence-band top and 1.42 eV below the conduction-band bottom.", "Counting from the valence-band top, the study from r²SCAN's energies, in HSE06's gap of 6.2 eV, has (+2/+1) at 3.86 eV; (+1/0) at 4.14 eV; (0/−1) at 4.98 eV; (−1/−2) at 5.41 eV. That puts (+2/+1) 2.32 eV, (+1/0) 2.04 eV, (0/−1) 1.20 eV and (−1/−2) 0.77 eV below HSE06's conduction-band bottom. Not all of that study's levels are settled.", "At a charge of +2, it has 3 O at 2.16 Å and 1 C at 2.56 Å, and one Zn atom has moved 1.6 Å away from it. At a charge of +1, with one unpaired electron and 57% of the atoms' spin on one Zn, it has 6 O at 2.19 to 2.64 Å and 1 C at 2.40 Å, and one Zn atom has moved 0.9 Å away from it. At a charge of 0, it has 3 O at 2.19 Å, 1 C at 2.46 Å and 1 Zn at 2.60 Å, and 3 O atoms have moved 0.9 Å away from it. At a charge of −1, with one unpaired electron and 61% of the atoms' spin on one C, it has 6 O at 2.23 to 2.47 Å, 1 C at 2.48 Å and 1 Zn at 2.66 Å, and 6 O atoms have moved 0.6 to 0.8 Å off their sites. At a charge of −2, it has 6 O at 2.25 to 2.36 Å, 1 C at 2.57 Å and 1 Zn at 2.74 Å, and 6 O atoms have moved 0.6 to 0.8 Å off their sites.", "At a charge of −2, DD-RSH-CAM leaves a force of 1.0 eV/Å, net of any in the perfect cell, on an atom, so that state might gain up to some tenths of an eV by relaxing.", "At a charge of −2 at least one starting structure didn't settle, or rearranged the whole cell, and is left out. At a charge of −1 or −2 the defect has more electrons than its kind usually holds. The extra electrons may be trapped on the host's atoms beside it, and no run shows whether they would be lower if trapped far away."], "on_the_method": {"known_error": "This sort of defect wasn't checked systematically, but donors' levels deeper than 0.1 eV were 0.4 eV from measured ones on average, and anion vacancies' 0.2 eV."}}, "run_times": {"this_property": ["Our DFT code, r²SCAN DFPT permittivity and Born charges with their ground state (10 atoms, 98 k-points, further k-points of its own for the field's response): 5 s on 16 vCPUs (AMD EPYC).", "Our DFT code, RPA@r²SCAN dielectric matrix at one q-point with its ground state (10 atoms, 4 k-points, 961 empty bands, 150 eV screening cutoff): 5 s on 16 vCPUs (AMD EPYC).", "Our DFT code, DD-RSH-CAM single point (10 atoms, 4×4×4 k-mesh): 17 s on 16 vCPUs (AMD EPYC).", "Our DFT code, DD-RSH-CAM's screened stand-in single point with band energies (10 atoms, 4×4×4 k-mesh, bands at 2 k-points): 22 s on 16 vCPUs (AMD EPYC).", "Our DFT code, r²SCAN single point (10 atoms, 98 k-points): 5 s on 4 vCPUs (AMD EPYC).", "Our DFT code, HSE06 single point with band energies (10 atoms, 4×4×4 k-mesh, bands at 2 k-points): 18 s on 16 vCPUs (AMD EPYC).", "Our DFT code, r²SCAN single point with band energies (10 atoms, 196 k-points, bands at 4 k-points): 7 s on 4 vCPUs (AMD EPYC).", "Our DFT code, r²SCAN DFPT Γ-point phonons, permittivity and Born charges with their ground state (10 atoms, 98 k-points, further k-points of its own for the field's response): 14 s on 16 vCPUs (AMD EPYC).", "pydefect, finite-size charge corrections, 17 runs: 2 to 3 s each on 4 vCPUs (AMD EPYC), summing to 35 s.", "Its runs, timed or not, include those on the perfect crystal, and the semilocal search for the defect's structures."]}}